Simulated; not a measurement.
{"material": "monolayer GaTe on Mo(111)", "family": "contacts to monolayer semiconductors", "design": {"channel": "GaTe", "contact": "Mo", "face": "(111)"}, "system": "monolayer GaTe on Mo(111)", "channel": "GaTe", "contact": "Mo", "contact_structure": "bcc", "contact_face": "(111)", "method": "One unstrained sheet on a slab of the contact, relaxed in r²SCAN+rVV10 by our DFT code, with 0.1 eV of Gaussian smearing, from a structure that the learned potential PET-MAD had chosen and relaxed. The free sheet's HSE06 band edges, with spin–orbit shifts from r²SCAN in VASP, are placed by the electrostatic potential at the sheet's innermost atoms. The values are the cells' weighted mean.", "check_against_measurements": {"summary": "Against published spectra of 18 monolayers on clean conductors (such as those of Bruix et al.), hole barriers were 0.20 eV off (root mean square, and 0.64 at worst), and the change from one channel to another 0.13 eV off, while three monolayer transistors' electron barriers (Xing et al. and Liu et al.) were 0.16 to 0.63 eV under the calculated ones. The change from one contact to another is much less sure: in those spectra it was 0.23 eV off, no better than predicting no change (0.20), and in devices, mostly of thicker flakes that were calculated as one sheet, it was 0.34 eV off against 0.42, a gain that rests on one laboratory's series, with only 5 of 14 large calculated changes measured at half their size or more. One more measured contact gave no result, as its relaxation didn't settle. A later comparison, with one spectrum each of MoSSe, WSSe, PtTe₂, phosphorene, arsenene and PbI₂ (such as that of Sakano et al.), was worse: their hole barriers were 0.38 eV off (0.73 for phosphorene), and a change of channel 0.41 eV, against 0.73 for predicting none. Beyond those, only the dichalcogenides of Mo and W, PtSe₂, InSe and GaSe were compared. The other properties, the metallic compounds and most of the other contacts weren't.", "properties": {"electron barrier": {"bar": "missed, with an error of 0.23 eV in a change of contact in spectra, against 0.20 for predicting no change, though it met the bar in devices and, over all the spectra, for a change of channel", "least_change_taken_as_resolved": "0.45 eV"}, "hole barrier": {"bar": "missed, with an error of 0.23 eV in a change of contact in spectra, against 0.20 for predicting no change, though it met the bar in devices and, over all the spectra, for a change of channel", "least_change_taken_as_resolved": "0.45 eV"}}, "failed": {"a barrier's change between two contacts, against spectra": "an error in a change of 0.23 eV, against a bar of 0.40 and 0.20 for predicting no change, though it beat that against devices"}}, "limits": "This is an ideal, clean and static contact to an undoped sheet, unlike a metal that is evaporated straight onto one. The free sheet's edges are moved rigidly, which leaves out the contact's screening of the gap and the mixing of their states. Barriers read from transistors can be far lower. Only pure Fe, Co and Ni have spin, and no charge density wave is looked for, though a contact's free top layer can relax into one. The sheet can shift one thin slab's work function by up to about 0.3 eV.", "caution": "Some of these results are doubtful; see the notes after them.", "definitions": "The electron barrier is the sheet's conduction edge less the Fermi level, and the hole barrier the Fermi level less its valence edge. The spacing is between the two facing planes of atoms. The work of separation parts the two without letting either relax.", "free_sheet": {"structure": "GaSe type", "lattice_A": [4.064, 4.064], "ionisation_energy_eV": 5.626, "electron_affinity_eV": 3.504}, "values": {"electron_barrier_eV": 1.221, "hole_barrier_eV": 0.902, "work_function_of_slab_underside_eV": 4.13, "vacuum_level_change_on_adding_sheet_eV": 0.608, "rigid_work_of_separation_J_per_m2": 3.534, "spacing_between_outer_planes_A": 1.438}, "cells": [{"contact_thickness": "9 planes", "contact_strains": [0.0365, 0.0365], "area_A2": 128.72, "weight": 0.5, "values": {"electron_barrier_eV": 1.234, "hole_barrier_eV": 0.888, "work_function_of_slab_underside_eV": 4.079, "vacuum_level_change_on_adding_sheet_eV": 0.673, "rigid_work_of_separation_J_per_m2": 3.56, "spacing_between_outer_planes_A": 1.427}, "largest_force_eV_per_A": 0.037, "structure_from_learned_potential": {"cell_A": [[12.192, 0.0, 0.0], [-6.096, 10.558, 0.0], [0.0, 0.0, 27.572]], "symbols": ["Ga", "Ga", "Te", "Te", "Ga", "Ga", "Te", "Te", "Ga", "Ga", "Te", "Te", "Ga", "Ga", "Te", "Te", "Ga", "Ga", "Te", "Te", "Ga", "Ga", "Te", "Te", "Ga", "Ga", "Te", "Te", "Ga", "Ga", "Te", "Te", "Ga", "Ga", "Te", "Te", "Mo", "Mo", "Mo", "Mo", "Mo", "Mo", "Mo", "Mo", "Mo", "Mo", "Mo", "Mo", "Mo", "Mo", "Mo", "Mo", "Mo", "Mo", "Mo", "Mo", "Mo", "Mo", "Mo", "Mo", "Mo", "Mo", "Mo", "Mo", "Mo", "Mo", "Mo", "Mo", "Mo", "Mo", "Mo", "Mo", "Mo", "Mo", "Mo", "Mo", "Mo", "Mo", "Mo", "Mo", "Mo", "Mo", "Mo", "Mo", "Mo", "Mo", "Mo", "Mo", "Mo", "Mo", "Mo", "Mo", "Mo", "Mo", "Mo", "Mo", "Mo", "Mo", "Mo"], "positions_A": [[5.892, 10.688, 19.217], [5.658, 9.826, 16.928], [5.836, 13.157, 20.087], [6.423, 12.712, 15.438], [3.744, 14.174, 18.711], [3.851, 13.824, 16.124], [3.679, 16.224, 20.572], [5.028, 16.251, 15.208], [1.745, 17.677, 19.401], [2.785, 17.816, 17.22], [1.936, 20.178, 20.352], [1.745, 19.687, 15.381], [9.958, 10.701, 18.74], [9.536, 11.207, 16.217], [9.824, 13.082, 20.043], [10.148, 14.284, 15.511], [7.819, 14.48, 18.9], [7.704, 14.872, 16.459], [7.99, 16.626, 20.41], [8.594, 17.27, 14.836], [5.72, 17.567, 19.517], [5.315, 18.04, 17.218], [5.783, 20.126, 20.323], [5.123, 19.893, 14.755], [13.979, 10.289, 18.77], [13.417, 9.035, 16.611], [14.084, 12.728, 20.037], [13.028, 12.171, 15.564], [12.06, 14.254, 19.313], [12.357, 14.302, 16.958], [11.843, 16.574, 20.513], [13.629, 16.05, 15.482], [10.002, 17.733, 18.732], [11.118, 18.129, 16.227], [9.938, 19.998, 20.316], [9.835, 20.838, 14.97], [0.064, 0.009, 13.674], [4.439, 1.472, 13.866], [0.951, 4.497, 13.748], [-2.67, 7.461, 13.662], [8.667, 3.064, 13.749], [5.159, 6.044, 13.886], [1.621, 9.056, 13.748], [4.418, 8.453, 12.948], [-3.452, 10.128, 12.92], [-0.917, 2.538, 12.944], [7.809, 5.481, 12.838], [6.963, 1.076, 12.889], [3.527, 4.008, 12.893], [-0.014, 7.019, 12.925], [2.612, 6.536, 12.081], [6.967, 8.044, 12.081], [9.579, 0.503, 12.081], [6.096, 3.519, 12.081], [-0.871, 9.553, 12.081], [1.742, 2.011, 12.081], [-1.742, 5.028, 12.081], [0.871, 4.525, 11.182], [5.225, 6.033, 11.182], [1.742, 9.05, 11.182], [4.354, 1.508, 11.182], [-2.612, 7.542, 11.182], [-6.096, 10.558, 11.182], [8.708, 3.017, 11.182], [-0.871, 2.514, 10.29], [3.483, 4.022, 10.29], [0.0, 7.039, 10.29], [-3.483, 10.055, 10.29], [7.837, 5.53, 10.29], [4.354, 8.547, 10.29], [6.967, 1.006, 10.29], [9.579, 0.503, 9.391], [1.742, 2.011, 9.391], [-1.742, 5.028, 9.391], [6.967, 8.044, 9.391], [6.096, 3.519, 9.391], [2.612, 6.536, 9.391], [-0.871, 9.553, 9.391], [1.742, 9.05, 8.399], [0.0, 0.0, 8.399], [8.708, 3.017, 8.399], [5.225, 6.033, 8.399], [4.354, 1.508, 8.399], [0.871, 4.525, 8.399], [-2.612, 7.542, 8.399], [0.0, 7.039, 7.724], [4.354, 8.547, 7.724], [6.967, 1.006, 7.724], [3.483, 4.022, 7.724], [-3.483, 10.055, 7.724], [-0.871, 2.514, 7.724], [7.837, 5.53, 7.724], [-1.742, 5.028, 7.0], [2.612, 6.536, 7.0], [-0.871, 9.553, 7.0], [1.742, 2.011, 7.0], [6.967, 8.044, 7.0], [9.579, 0.503, 7.0], [6.096, 3.519, 7.0]]}, "structure_after_dft": {"cell_A": [[12.192, 0.0, 0.0], [-6.096, 10.558, 0.0], [0.0, 0.0, 27.572]], "symbols": ["Ga", "Ga", "Te", "Te", "Ga", "Ga", "Te", "Te", "Ga", "Ga", "Te", "Te", "Ga", "Ga", "Te", "Te", "Ga", "Ga", "Te", "Te", "Ga", "Ga", "Te", "Te", "Ga", "Ga", "Te", "Te", "Ga", "Ga", "Te", "Te", "Ga", "Ga", "Te", "Te", "Mo", "Mo", "Mo", "Mo", "Mo", "Mo", "Mo", "Mo", "Mo", "Mo", "Mo", "Mo", "Mo", "Mo", "Mo", "Mo", "Mo", "Mo", "Mo", "Mo", "Mo", "Mo", "Mo", "Mo", "Mo", "Mo", "Mo", "Mo", "Mo", "Mo", "Mo", "Mo", "Mo", "Mo", "Mo", "Mo", "Mo", "Mo", "Mo", "Mo", "Mo", "Mo", "Mo", "Mo", "Mo", "Mo", "Mo", "Mo", "Mo", "Mo", "Mo", "Mo", "Mo", "Mo", "Mo", "Mo", "Mo", "Mo", "Mo", "Mo", "Mo", "Mo", "Mo"], "positions_A": [[5.756, 10.648, 18.708], [5.326, 9.63, 16.472], [5.794, 13.035, 19.932], [6.541, 12.783, 15.509], [3.888, 14.311, 18.568], [4.028, 13.895, 16.07], [3.671, 16.341, 20.399], [5.143, 16.336, 15.199], [1.8, 17.804, 19.027], [3.507, 18.035, 17.154], [1.784, 20.282, 20.051], [1.708, 19.634, 15.435], [9.822, 10.865, 18.594], [9.414, 11.218, 16.125], [9.957, 13.202, 19.938], [9.79, 14.235, 15.459], [7.833, 14.471, 19.015], [7.477, 15.451, 16.742], [7.89, 16.539, 20.762], [8.806, 17.485, 14.845], [5.782, 17.661, 19.6], [6.212, 17.776, 17.243], [5.709, 20.306, 20.088], [5.206, 19.956, 14.783], [13.967, 10.525, 18.633], [13.634, 9.21, 16.533], [13.948, 13.042, 19.597], [12.709, 12.554, 15.558], [11.935, 14.559, 18.784], [11.622, 15.814, 16.705], [11.996, 16.701, 20.435], [13.971, 15.915, 15.45], [9.766, 17.78, 19.333], [10.512, 17.968, 16.997], [9.83, 20.278, 20.284], [9.548, 21.508, 14.822], [-0.045, -0.03, 13.757], [4.388, 1.494, 13.831], [1.07, 4.46, 13.854], [-2.712, 7.479, 13.785], [8.666, 3.02, 13.865], [5.254, 5.957, 13.796], [1.697, 9.129, 13.726], [4.413, 8.504, 12.996], [-3.497, 10.086, 12.988], [-0.866, 2.558, 13.012], [7.796, 5.513, 12.846], [6.942, 1.078, 12.99], [3.535, 4.006, 12.86], [-0.008, 7.024, 12.95], [2.612, 6.536, 12.104], [6.967, 8.044, 12.104], [9.579, 0.503, 12.104], [6.096, 3.519, 12.104], [-0.871, 9.553, 12.104], [1.742, 2.011, 12.104], [-1.742, 5.028, 12.104], [0.871, 4.525, 11.228], [5.225, 6.033, 11.228], [1.742, 9.05, 11.228], [4.354, 1.508, 11.228], [-2.612, 7.542, 11.228], [-6.096, 10.558, 11.228], [8.708, 3.017, 11.228], [-0.871, 2.514, 10.285], [3.483, 4.022, 10.285], [0.0, 7.039, 10.285], [-3.483, 10.055, 10.285], [7.837, 5.53, 10.285], [4.354, 8.547, 10.285], [6.967, 1.006, 10.285], [9.579, 0.503, 9.448], [1.742, 2.011, 9.448], [-1.742, 5.028, 9.448], [6.967, 8.044, 9.448], [6.096, 3.519, 9.448], [2.612, 6.536, 9.448], [-0.871, 9.553, 9.448], [1.742, 9.05, 8.427], [0.0, 0.0, 8.427], [8.708, 3.017, 8.427], [5.225, 6.033, 8.427], [4.354, 1.508, 8.427], [0.871, 4.525, 8.427], [-2.612, 7.542, 8.427], [0.0, 7.039, 7.749], [4.354, 8.547, 7.749], [6.967, 1.006, 7.749], [3.483, 4.022, 7.749], [-3.483, 10.055, 7.749], [-0.871, 2.514, 7.749], [7.837, 5.53, 7.749], [-1.742, 5.028, 7.054], [2.612, 6.536, 7.054], [-0.871, 9.553, 7.054], [1.742, 2.011, 7.054], [6.967, 8.044, 7.054], [9.579, 0.503, 7.054], [6.096, 3.519, 7.054]]}}, {"contact_thickness": "10 planes", "contact_strains": [0.0365, 0.0365], "area_A2": 128.72, "weight": 0.5, "values": {"electron_barrier_eV": 1.207, "hole_barrier_eV": 0.916, "work_function_of_slab_underside_eV": 4.18, "vacuum_level_change_on_adding_sheet_eV": 0.544, "rigid_work_of_separation_J_per_m2": 3.508, "spacing_between_outer_planes_A": 1.449}, "largest_force_eV_per_A": 0.056, "structure_from_learned_potential": {"cell_A": [[12.192, 0.0, 0.0], [-6.096, 10.558, 0.0], [0.0, 0.0, 28.484]], "symbols": ["Ga", "Ga", "Te", "Te", "Ga", "Ga", "Te", "Te", "Ga", "Ga", "Te", "Te", "Ga", "Ga", "Te", "Te", "Ga", "Ga", "Te", "Te", "Ga", "Ga", "Te", "Te", "Ga", "Ga", "Te", "Te", "Ga", "Ga", "Te", "Te", "Ga", "Ga", "Te", "Te", "Mo", "Mo", "Mo", "Mo", "Mo", "Mo", "Mo", "Mo", "Mo", "Mo", "Mo", "Mo", "Mo", "Mo", "Mo", "Mo", "Mo", "Mo", "Mo", "Mo", "Mo", "Mo", "Mo", "Mo", "Mo", "Mo", "Mo", "Mo", "Mo", "Mo", "Mo", "Mo", "Mo", "Mo", "Mo", "Mo", "Mo", "Mo", "Mo", "Mo", "Mo", "Mo", "Mo", "Mo", "Mo", "Mo", "Mo", "Mo", "Mo", "Mo", "Mo", "Mo", "Mo", "Mo", "Mo", "Mo", "Mo", "Mo", "Mo", "Mo", "Mo", "Mo", "Mo", "Mo", "Mo", "Mo", "Mo", "Mo", "Mo", "Mo"], "positions_A": [[5.904, 10.593, 19.691], [5.532, 9.493, 17.525], [5.847, 13.001, 20.853], [6.472, 12.763, 16.281], [3.82, 14.178, 19.546], [3.917, 13.835, 16.984], [3.758, 16.237, 21.386], [5.06, 16.294, 16.129], [1.847, 17.732, 20.19], [2.937, 17.908, 18.016], [1.883, 20.24, 21.138], [1.871, 19.845, 16.337], [9.995, 10.784, 19.742], [9.736, 11.253, 17.243], [9.872, 13.135, 21.05], [10.091, 14.262, 16.403], [7.836, 14.412, 19.819], [7.676, 14.955, 17.402], [8.019, 16.573, 21.323], [8.643, 17.335, 15.726], [5.779, 17.634, 20.385], [5.522, 18.117, 18.066], [5.8, 20.173, 21.276], [5.198, 19.921, 15.631], [13.97, 10.31, 19.689], [13.524, 9.243, 17.451], [14.136, 12.762, 20.882], [12.94, 12.255, 16.485], [12.087, 14.308, 20.241], [12.297, 14.412, 17.868], [12.014, 16.614, 21.484], [13.652, 16.114, 16.385], [10.097, 17.536, 19.768], [10.997, 17.666, 17.321], [10.001, 19.935, 21.034], [9.772, 21.177, 15.762], [0.069, -0.021, 14.584], [4.458, 1.49, 14.728], [0.96, 4.52, 14.632], [-2.666, 7.489, 14.576], [8.654, 3.047, 14.644], [5.174, 6.046, 14.729], [1.692, 9.111, 14.631], [4.42, 8.495, 13.835], [-3.45, 10.097, 13.774], [-0.924, 2.537, 13.81], [7.816, 5.488, 13.733], [6.964, 1.069, 13.78], [3.515, 4.009, 13.764], [-0.011, 7.018, 13.803], [2.612, 6.536, 12.96], [6.967, 8.044, 12.96], [9.579, 0.503, 12.96], [6.096, 3.519, 12.96], [-0.871, 9.553, 12.96], [1.742, 2.011, 12.96], [-1.742, 5.028, 12.96], [0.871, 4.525, 12.124], [5.225, 6.033, 12.124], [1.742, 9.05, 12.124], [4.354, 1.508, 12.124], [-2.612, 7.542, 12.124], [-6.096, 10.558, 12.124], [8.708, 3.017, 12.124], [-0.871, 2.514, 11.175], [3.483, 4.022, 11.175], [0.0, 7.039, 11.175], [-3.483, 10.055, 11.175], [7.837, 5.53, 11.175], [4.354, 8.547, 11.175], [6.967, 1.006, 11.175], [9.579, 0.503, 10.292], [1.742, 2.011, 10.292], [-1.742, 5.028, 10.292], [6.967, 8.044, 10.292], [6.096, 3.519, 10.292], [2.612, 6.536, 10.292], [-0.871, 9.553, 10.292], [1.742, 9.05, 9.37], [0.0, 0.0, 9.37], [8.708, 3.017, 9.37], [5.225, 6.033, 9.37], [4.354, 1.508, 9.37], [0.871, 4.525, 9.37], [-2.612, 7.542, 9.37], [0.0, 7.039, 8.406], [4.354, 8.547, 8.406], [6.967, 1.006, 8.406], [3.483, 4.022, 8.406], [-3.483, 10.055, 8.406], [-0.871, 2.514, 8.406], [7.837, 5.53, 8.406], [-1.742, 5.028, 7.725], [2.612, 6.536, 7.725], [-0.871, 9.553, 7.725], [1.742, 2.011, 7.725], [6.967, 8.044, 7.725], [9.579, 0.503, 7.725], [6.096, 3.519, 7.725], [8.708, 3.017, 7.0], [0.871, 4.525, 7.0], [-2.612, 7.542, 7.0], [12.192, 0.0, 7.0], [5.225, 6.033, 7.0], [1.742, 9.05, 7.0], [4.354, 1.508, 7.0]]}, "structure_after_dft": {"cell_A": [[12.192, 0.0, 0.0], [-6.096, 10.558, 0.0], [0.0, 0.0, 28.484]], "symbols": ["Ga", "Ga", "Te", "Te", "Ga", "Ga", "Te", "Te", "Ga", "Ga", "Te", "Te", "Ga", "Ga", "Te", "Te", "Ga", "Ga", "Te", "Te", "Ga", "Ga", "Te", "Te", "Ga", "Ga", "Te", "Te", "Ga", "Ga", "Te", "Te", "Ga", "Ga", "Te", "Te", "Mo", "Mo", "Mo", "Mo", "Mo", "Mo", "Mo", "Mo", "Mo", "Mo", "Mo", "Mo", "Mo", "Mo", "Mo", "Mo", "Mo", "Mo", "Mo", "Mo", "Mo", "Mo", "Mo", "Mo", "Mo", "Mo", "Mo", "Mo", "Mo", "Mo", "Mo", "Mo", "Mo", "Mo", "Mo", "Mo", "Mo", "Mo", "Mo", "Mo", "Mo", "Mo", "Mo", "Mo", "Mo", "Mo", "Mo", "Mo", "Mo", "Mo", "Mo", "Mo", "Mo", "Mo", "Mo", "Mo", "Mo", "Mo", "Mo", "Mo", "Mo", "Mo", "Mo", "Mo", "Mo", "Mo", "Mo", "Mo", "Mo", "Mo"], "positions_A": [[5.794, 10.737, 19.592], [5.346, 9.673, 17.38], [5.859, 13.144, 20.76], [6.645, 12.779, 16.379], [3.908, 14.346, 19.398], [4.139, 13.99, 16.887], [3.681, 16.425, 21.176], [5.304, 16.502, 16.271], [1.535, 17.768, 19.972], [3.301, 18.162, 18.268], [1.808, 20.3, 20.898], [1.709, 19.598, 16.278], [9.843, 10.872, 19.388], [9.314, 11.278, 16.922], [9.908, 13.268, 20.687], [10.177, 14.338, 16.324], [7.827, 14.639, 19.785], [7.78, 15.229, 17.362], [7.876, 16.613, 21.611], [8.894, 17.531, 15.745], [5.808, 17.802, 20.487], [6.025, 18.321, 18.164], [5.713, 20.439, 21.045], [5.174, 19.974, 15.602], [14.027, 10.611, 19.668], [13.652, 9.656, 17.391], [14.034, 13.123, 20.605], [12.803, 12.445, 16.476], [12.009, 14.595, 19.766], [11.881, 15.987, 17.764], [11.901, 16.678, 21.536], [14.087, 15.924, 16.288], [9.808, 17.843, 20.258], [10.553, 18.014, 17.923], [9.921, 20.334, 21.233], [9.627, 21.513, 15.657], [0.002, -0.016, 14.628], [4.43, 1.505, 14.706], [0.956, 4.486, 14.66], [-2.666, 7.451, 14.641], [8.691, 2.992, 14.743], [5.245, 5.978, 14.642], [1.695, 9.125, 14.629], [4.442, 8.514, 13.82], [-3.478, 10.086, 13.819], [-0.854, 2.587, 13.846], [7.802, 5.498, 13.679], [6.947, 1.082, 13.819], [3.485, 3.994, 13.724], [-0.021, 7.017, 13.799], [2.612, 6.536, 12.966], [6.967, 8.044, 12.966], [9.579, 0.503, 12.966], [6.096, 3.519, 12.966], [-0.871, 9.553, 12.966], [1.742, 2.011, 12.966], [-1.742, 5.028, 12.966], [0.871, 4.525, 12.12], [5.225, 6.033, 12.12], [1.742, 9.05, 12.12], [4.354, 1.508, 12.12], [-2.612, 7.542, 12.12], [-6.096, 10.558, 12.12], [8.708, 3.017, 12.12], [-0.871, 2.514, 11.19], [3.483, 4.022, 11.19], [0.0, 7.039, 11.19], [-3.483, 10.055, 11.19], [7.837, 5.53, 11.19], [4.354, 8.547, 11.19], [6.967, 1.006, 11.19], [9.579, 0.503, 10.292], [1.742, 2.011, 10.292], [-1.742, 5.028, 10.292], [6.967, 8.044, 10.292], [6.096, 3.519, 10.292], [2.612, 6.536, 10.292], [-0.871, 9.553, 10.292], [1.742, 9.05, 9.453], [0.0, 0.0, 9.453], [8.708, 3.017, 9.453], [5.225, 6.033, 9.453], [4.354, 1.508, 9.453], [0.871, 4.525, 9.453], [-2.612, 7.542, 9.453], [0.0, 7.039, 8.428], [4.354, 8.547, 8.428], [6.967, 1.006, 8.428], [3.483, 4.022, 8.428], [-3.483, 10.055, 8.428], [-0.871, 2.514, 8.428], [7.837, 5.53, 8.428], [-1.742, 5.028, 7.746], [2.612, 6.536, 7.746], [-0.871, 9.553, 7.746], [1.742, 2.011, 7.746], [6.967, 8.044, 7.746], [9.579, 0.503, 7.746], [6.096, 3.519, 7.746], [8.708, 3.017, 7.068], [0.871, 4.525, 7.068], [-2.612, 7.542, 7.068], [12.192, 0.0, 7.068], [5.225, 6.033, 7.068], [1.742, 9.05, 7.068], [4.354, 1.508, 7.068]]}}], "notes_on_the_results": {"notes": ["in the first cell, the atoms of the sheet's lowest plane lie from 0.98 to 1.76 Å over the contact's top plane, and the barriers are means over places that differ by up to 0.30 eV", "in the second cell, the atoms of the sheet's lowest plane lie from 0.94 to 1.81 Å over the contact's top plane, and the barriers are means over places that differ by up to 0.37 eV", "a bond in the sheet has changed by over 10%, so the barriers only say where the free sheet's edges would lie"]}, "run_times": ["starting structure from the learned potential PET-MAD, 2 runs (99 to 106 atoms): 183 to 188 s each on 16 vCPUs (AMD EPYC).", "r²SCAN+rVV10 relaxation in our DFT code, 3 runs (99 to 106 atoms): 257 to 1,641 s each on 60 vCPUs (AMD EPYC).", "r²SCAN+rVV10 single point in our DFT code, 2 runs (99 to 106 atoms): 124 to 233 s each on 60 vCPUs (AMD EPYC).", "r²SCAN+rVV10 single points on the whole and its two parts in our DFT code, 2 runs (99 to 106 atoms): 233 to 316 s each on 60 vCPUs (AMD EPYC)."]}